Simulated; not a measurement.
{"formula": "C4H21NO6", "space_group": "P2_1/m", "property": "electric field gradients and quadrupole couplings", "method": {"name": "r²SCAN+rVV10", "program": "dft", "known_error": "In our tests on 74 crystals, 83 quadrupole couplings of various elements lay typically 10% from the measured ones, and within 25% four times in five, though small ones can be far off."}, "notes": ["The gradients are for atoms at rest. Vzz is the tensor's principal value of largest size. A coupling is the size of eQVzz/h, for the isotope's tabulated quadrupole moment Q (Stone, IAEA, INDC(NDS)-0833, 2021). A site's number counts its element's sites in the structure's order.", "Our tests had no ²H, and no ¹⁴N in a molecule. Where water or a CH₃, NH₃ or NH₄ group turns, a measured coupling is an average, and can be far smaller.", "The remaining notes are on the crystal's structure and ground state.", "In a crystal of molecules, the gap in r²SCAN+rVV10 was typically 35 to 45% narrower than by G₀W₀ in our tests."], "caution": "Some of these results are doubtful; see the notes after them.", "structure": {"cell": {"a": 7.423, "b": 7.88, "c": 8.47, "beta": 103.34}, "sites": [["C", "4f", 0.1979, 0.1027, 0.1577], ["C", "4f", 0.2325, 0.1518, 0.3372], ["H", "2e", 0.0983, 0.25, 0.9531], ["H", "2e", 0.6535, 0.25, 0.6039], ["H", "2e", 0.6688, 0.25, 0.96], ["H", "2e", 0.8597, 0.25, 0.5899], ["H", "2e", 0.8776, 0.25, 0.0725], ["H", "4f", 0.1169, -0.0133, 0.1286], ["H", "4f", 0.1443, 0.1499, 0.7005], ["H", "4f", 0.1218, 0.1031, 0.39], ["H", "4f", 0.2927, 0.5895, 0.6176], ["H", "4f", 0.2936, 0.5933, 0.8024], ["H", "4f", 0.3301, 0.085, 0.1222], ["H", "4f", 0.3626, 0.0987, 0.4064], ["H", "4f", 0.4561, 0.1497, 0.7426], ["O", "2e", 0.0685, 0.25, 0.7109], ["O", "2e", 0.5378, 0.25, 0.7575], ["O", "2e", 0.7307, 0.25, 0.5233], ["O", "2e", 0.7393, 0.25, 0.0735], ["O", "4f", 0.2999, 0.5146, 0.7124], ["N", "2e", 0.0972, 0.25, 0.0734]], "relaxed_in": "r²SCAN+rVV10", "starting_structure": "a measured one from the Crystallography Open Database"}, "values": {"sites": {"C1": {"Vzz_1e21_V_per_m2": 2.36, "asymmetry": 0.2}, "C2": {"Vzz_1e21_V_per_m2": 0.81, "asymmetry": 0.65}, "H1": {"Vzz_1e21_V_per_m2": 3.15, "asymmetry": 0.12, "isotope": "2H", "quadrupole_coupling_size_MHz": 0.217, "highest_NQR_line_MHz": 0.17}, "H2": {"Vzz_1e21_V_per_m2": 3.14, "asymmetry": 0.11, "isotope": "2H", "quadrupole_coupling_size_MHz": 0.217, "highest_NQR_line_MHz": 0.169}, "H3": {"Vzz_1e21_V_per_m2": 3.31, "asymmetry": 0.09, "isotope": "2H", "quadrupole_coupling_size_MHz": 0.229, "highest_NQR_line_MHz": 0.177}, "H4": {"Vzz_1e21_V_per_m2": 2.88, "asymmetry": 0.12, "isotope": "2H", "quadrupole_coupling_size_MHz": 0.199, "highest_NQR_line_MHz": 0.155}, "H5": {"Vzz_1e21_V_per_m2": 1.85, "asymmetry": 0.17, "isotope": "2H", "quadrupole_coupling_size_MHz": 0.128, "highest_NQR_line_MHz": 0.101}, "H6": {"Vzz_1e21_V_per_m2": 2.77, "asymmetry": 0.04, "isotope": "2H", "quadrupole_coupling_size_MHz": 0.191, "highest_NQR_line_MHz": 0.145}, "H7": {"Vzz_1e21_V_per_m2": 3.19, "asymmetry": 0.12, "isotope": "2H", "quadrupole_coupling_size_MHz": 0.221, "highest_NQR_line_MHz": 0.172}, "H8": {"Vzz_1e21_V_per_m2": 2.77, "asymmetry": 0.02, "isotope": "2H", "quadrupole_coupling_size_MHz": 0.192, "highest_NQR_line_MHz": 0.145}, "H9": {"Vzz_1e21_V_per_m2": 3.11, "asymmetry": 0.12, "isotope": "2H", "quadrupole_coupling_size_MHz": 0.215, "highest_NQR_line_MHz": 0.168}, "H10": {"Vzz_1e21_V_per_m2": 2.92, "asymmetry": 0.13, "isotope": "2H", "quadrupole_coupling_size_MHz": 0.202, "highest_NQR_line_MHz": 0.158}, "H11": {"Vzz_1e21_V_per_m2": 2.63, "asymmetry": 0.05, "isotope": "2H", "quadrupole_coupling_size_MHz": 0.182, "highest_NQR_line_MHz": 0.138}, "H12": {"Vzz_1e21_V_per_m2": 2.82, "asymmetry": 0.01, "isotope": "2H", "quadrupole_coupling_size_MHz": 0.195, "highest_NQR_line_MHz": 0.147}, "H13": {"Vzz_1e21_V_per_m2": 3.13, "asymmetry": 0.11, "isotope": "2H", "quadrupole_coupling_size_MHz": 0.216, "highest_NQR_line_MHz": 0.168}, "O1": {"Vzz_1e21_V_per_m2": -11.8, "asymmetry": 0.91, "isotope": "17O", "quadrupole_coupling_size_MHz": 7.29, "highest_NQR_line_MHz": 1.96}, "O2": {"Vzz_1e21_V_per_m2": -11.1, "asymmetry": 0.98, "isotope": "17O", "quadrupole_coupling_size_MHz": 6.87, "highest_NQR_line_MHz": 1.82}, "O3": {"Vzz_1e21_V_per_m2": -11.4, "asymmetry": 0.84, "isotope": "17O", "quadrupole_coupling_size_MHz": 7.05, "highest_NQR_line_MHz": 1.92}, "O4": {"Vzz_1e21_V_per_m2": -10.5, "asymmetry": 0.95, "isotope": "17O", "quadrupole_coupling_size_MHz": 6.51, "highest_NQR_line_MHz": 1.74}, "O5": {"Vzz_1e21_V_per_m2": -11.7, "asymmetry": 0.81, "isotope": "17O", "quadrupole_coupling_size_MHz": 7.23, "highest_NQR_line_MHz": 1.97}, "N": {"Vzz_1e21_V_per_m2": -8.69, "asymmetry": 0.3, "Vzz_axis": "at 64° to the line to its nearest atom, an H", "isotope": "14N", "quadrupole_coupling_size_MHz": 4.29, "highest_NQR_line_MHz": 3.54}}}, "ground_state": {"method": "r²SCAN+rVV10", "program": "dft", "energy_above_hull_meV_per_atom": 41, "magnetic_order": "none"}, "notes_on_the_results": {"notes": ["By Löwdin's projections, N's p orbital along the axis of Vzz holds 1.64 electrons, and the two across it 1.21 each on average. These counts move charge from anions to cations, so they compare only between sites with like neighbours, and to about 0.03 electron. In our tests such counts followed large changes of a gradient, but not always those of about 10%.", "Where the asymmetry is near 1, Vzz's sign and axis say little.", "The remaining notes are on the crystal's structure and ground state.", "Its volume ends 10% smaller than in the measured structure from which it began. The calculation leaves out thermal and zero-point expansion."]}, "run_times": {"this_property": ["r²SCAN+rVV10 single point with electric field gradients (64 atoms, 80 k-points): 7 s on 16 vCPUs (AMD EPYC).", "r²SCAN+rVV10 single point (64 atoms, 80 k-points): 20 s on 16 vCPUs (Intel Xeon).", "Together these used 7.2 vCPU-minutes."]}}